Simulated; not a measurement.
{"formula": "CaTe2O5", "space_group": "P2_1/c", "property": "point defect", "of": {"defect": "O vacancy", "site": ["O", "4e", 0.4779, 0.6066, 0.0909]}, "method": {"name": "HSE06 supercell at one k-point, with the atoms held where r²SCAN left them after a search in PBEsol, and corrected for its size", "program": "VASP 6.6.1, with our DFT code for the band gap and the permittivities, and pydefect 0.10.1 for the correction", "known_error": "Seven anion vacancies' levels were 0.5 eV from measured ones on average."}, "notes": ["VASP then ran HSE06 on three of the defect's structures and on the perfect cell, with the atoms held. Those are the states that were stable in r²SCAN or might become so, and the hybrid hasn't tested any other charge. The valence-band top is the perfect cell's highest level, moved by r²SCAN's step from its k-point to the true top, and the gap of 4.7 eV is HSE06's by our DFT code. These values leave out spin–orbit coupling, which hardly changes the ground state's gap.", "The remaining notes are on the crystal's structure and ground state.", "The gap in r²SCAN is typically 20 to 30% too narrow, by our tests."], "caution": "Some of these results are doubtful; see the notes after them.", "values": {"host_band_gap_eV": 4.72, "stable_charges": [2, 0], "further_charges_may_be_stable": true, "transition_levels": [{"charges": "+2/0", "above_valence_band_eV": 2.36, "below_conduction_band_eV": 2.35}]}, "structure": {"cell": {"a": 9.469, "b": 5.735, "c": 11.093, "beta": 114.76}, "sites": [["Ca", "4e", 0.0221, 0.2012, 0.1396], ["Te", "4e", 0.2612, 0.6809, 0.2215], ["Te", "4e", 0.3492, 0.143, 0.4901], ["O", "4e", 0.1171, 0.6428, 0.5866], ["O", "4e", 0.1391, 0.511, 0.2855], ["O", "4e", 0.2043, 0.522, 0.8453], ["O", "4e", 0.2253, 0.0883, 0.5977], ["O", "4e", 0.4779, 0.6066, 0.0909]], "relaxed_in": "r²SCAN", "starting_structure": "a measured one from the Crystallography Open Database"}, "ground_state": {"method": "r²SCAN", "program": "our DFT code", "energy_above_hull_meV_per_atom": 0, "magnetic_order": "none"}, "notes_on_the_results": {"notes": ["Charges from +2 to 0 were calculated, in a supercell of 64 atoms whose images lie 11.1 Å apart. There, at one mean-value k-point, away from Γ, VASP relaxed nine defect structures with PBEsol, and then, with r²SCAN, the best at each charge that the defect held. A relaxation stops, often at its first step in the second functional, once it is predicted to gain under 4 meV more in the first or 8 meV in the second, and that gain is counted. One that runs out of steps may have up to 50 meV left. The size correction (after Kumagai and Oba) uses a static permittivity of 8.5 to 19.4 by axis. Of three sites it is on the one that is lowest at a charge of +2, by 0.71 and 0.72 eV in PBEsol. Its other charges were started only there, and on another site its levels may differ. Of the five sites that O has, only three were calculated.", "As the Fermi level rises through the gap, the defect's charge goes from +2 to 0. (+2/0) lies 2.36 eV above the valence-band top and 2.35 eV below the conduction-band bottom. It takes more than one electron at once (negative U), and there the charge +1 lies 0.30 eV higher. No negative state was found to be stable in the gap.", "Counting from the valence-band top, the study from r²SCAN's energies, in the same gap, has (+2/0) at 2.30 eV.", "At a charge of +2, its 2 nearest Te (at first 1.91 to 2.18 Å away) move by 0.1 to 0.5 Å outwards. At a charge of 0, its 2 nearest Te (at first 1.91 to 2.18 Å away) move by up to 0.1 Å outwards and 0.2 Å inwards.", "No run was made at a negative charge, since the search stops where PBEsol shows no level of the defect's own for more electrons, so such a state isn't ruled out.", "HSE06 often makes so wide a gap too narrow, by a few tenths of an eV or, in the widest, by over 2 eV, so levels may lie further from one edge or both than is given, and one just inside the true gap may be missed."]}, "run_times": {"this_property": ["Our DFT code, r²SCAN single point (32 atoms, 16 k-points): 23 s on 4 vCPUs (Intel Xeon 6975P-C).", "Our DFT code, HSE06 single point with band energies (32 atoms, 12 k-points, bands at 1 k-point): 3.1 min on 16 vCPUs (AMD EPYC).", "Our DFT code, r²SCAN single point with band energies (32 atoms, 45 k-points, bands at 4 k-points): 37 s on 16 vCPUs (Intel Xeon).", "Our DFT code, r²SCAN DFPT Γ-point phonons, permittivity and Born charges with their ground state (32 atoms, 16 k-points, further k-points of its own for the field's response): 2.4 min on 16 vCPUs (Intel Xeon).", "pydefect, finite-size charge corrections, 10 runs: 1 to 2 s each on 4 vCPUs, summing to 18 s.", "Its runs, timed or not, include those on the perfect crystal, and the semilocal search for the defect's structures."]}}